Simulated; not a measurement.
{"title": "On fluorinated anatase TiO₂(101), with 10.3 F per nm², one Ti atom takes 1 Me₂amd in exchange for the surface's halide", "sort": "ligand exchange", "process": "A model of a step in thermal atomic layer etching. Materials and reagents are varied systematically, so this pair needn't be a known or workable etch.", "surface": "fluorinated anatase TiO₂(101), with 10.3 F per nm². The reacting atom is one of the top Ti atoms, chosen for its bonds to F. It starts with 4 O and 2 F as neighbours, of which 1 F is terminal.", "notation": "Each energy is that of its equation's right side less the left, so it's negative where energy is released. What isn't in square brackets is a gas. Me₂amd is N,N'-dimethylacetamidinate.", "series": [{"series": "On fluorides and fluorinated surfaces, a metal atom takes 1 Me₂amd in exchange for the surface's halide", "what_changes": "the surface", "here": "fluorinated anatase TiO₂(101), with 10.3 F per nm²"}, {"series": "On fluorinated anatase TiO₂(101), with 10.3 F per nm², one Ti atom takes 1 of an anionic ligand in exchange for the surface's halide", "what_changes": "the ligand", "here": "Me₂amd"}, {"series": "On fluorinated anatase TiO₂(101), with 10.3 F per nm², one Ti atom takes one Me₂amd after another", "what_changes": "their number", "here": 1}], "method": {"slab": "The slab was cut from the bulk crystal, with 4 corrugated layers, of which the lowest is held. Some of the top layer's O were each exchanged for two F, at places that were sought with the learned potential PET-MAD and ranked in r²SCAN+rVV10. Its back has the same ending, which is held too. For this record DFT relaxed all but the 42 held atoms of the slab's 156 (Ti₄₈O₈₄F₂₄), in a periodic cell of 11.33 by 10.25 Å at 90° (1.16 nm²) that is 35 Å high.", "dft": "Plane-wave PAW DFT in our DFT code, with a cutoff of 570 eV (around which the plane waves fade out), a 2×2 mesh of k-points shifted from Γ by 0.5 and 0.5 of a step, Gaussian smearing of 0.02 eV and a dipole correction. Each gas is one molecule in a box, at the same cutoff. Structures were converged on r²SCAN+rVV10's own forces, to 0.03 eV/Å unless a doubt says otherwise, by our optimiser, in which a learned potential only chooses the next point. Each energy is then a single point with a search for lower electronic states, magnetic ones included. The values in HSE06-D3(BJ), rev-vdW-DF2, RPBE and ωB97M-V are such single points on r²SCAN+rVV10's structures, and not those methods' own minima or saddles. RPBE has no dispersion term, so can put a state that dispersion binds, as it does a large adsorbed molecule, far too high.", "search": "Each changed surface was searched with the potential PET-MAD-S 1.6, learned from r²SCAN without spin, with D3(BJ) added, in 144 to 576 relaxations from random starts, short hot dynamics, ligands placed anew and hops of anions. Only forms in which every ligand is whole and bonded to the reacting atom, and no other metal atom has moved by over 1.6 Å, were counted. Those counts include a deeper search, from new starts and with more moves of anions, for the surface without its Ti atom and 4 F. The vacancy was also searched without the limit on moves, which found nothing over 0.1 eV below the given form. More starts were then made from these states' forms and their relatives' (with other ligands, or more or fewer, on this slab or a like one), and most were first relaxed and ranked with a second learned potential. Such a start led DFT to the given form of [the surface without its Ti atom and 4 F]. This record's counts and times leave out that ranking, and the starts that weren't kept. Molecules' shapes and spins were searched with the learned potential OrbMol-v2. DFT relaxed the lowest one or few of each, and its own lowest is given. A lower form may exist."}, "known_errors": ["This sort missed our check against the temperatures at which chlorosilanes and TiCl₄ begin to etch fluoride powders, which tests only an order. Over 17 cases, the energy of an atom's whole removal from one flat face in r²SCAN+rVV10 put 28 of 38 like pairs (74%) in the measured order, where the mark was 75% and chance gives 50%. Those cases rest on seven slabs, and no other ligand or sort of surface was tested.", "A search with twice the effort and another seed led DFT to a form of one of the changed surfaces over 0.1 eV lower in 11 of 46 repeated cases (by up to 1.33 eV). Those repeats were made without any deeper search. On halides, slabs with 1.5 to 2.1 times the atoms changed 12 cases' energies by 0.076 eV on average (2.1% of their mean size), and by at most 0.22. VASP, on the same structures and where it found the same total moments, changed 26 cases' energies by 0.035 eV on average (1.3% of their mean size), and by at most 0.18. A finer k-mesh changed 24 cases' energies by 0.007 eV on average (0.2% of their mean size), and by at most 0.08.", "With two or more ligands on the atom, one search alone can miss a far lower form. ", "Molecules and crystals passed our check of the changes between like cases, against measured or tabulated enthalpies, which include the vibrations that these energies lack. r²SCAN+rVV10's mean errors, with their shares of the enthalpies' mean size, were 0.17 eV (5%) for 19 sublimations of halides, 0.10 eV (9%) for 13 gaseous dimers and adducts, 0.31 eV (33%) for 9 gas reactions that each exchange two to four F for Cl (half of it from InF₃ alone) and 0.33 eV (35%) for 4 reactions that form gaseous acetylacetonates. In the first two groups its values mostly lie above the enthalpies. On r²SCAN+rVV10's structures the four shares were 4, 8, 50 and 52% in HSE06-D3(BJ); 11, 10, 39 and 46% in rev-vdW-DF2; 43, 42, 41 and 53% in RPBE; 4, 5, 35 and 24% in ωB97M-V.", "Energies are electronic ones, extrapolated to no smearing, with no zero-point, thermal or entropy terms and no spin–orbit coupling. They hold for this slab and coverage, and the slab's size wasn't varied for this case.", "These are differences between minima. No barrier was calculated, nor any decomposition of the ligands, and each gas is the one written molecule, though some would condense or form larger ones."], "values": [{"quantity": "energy to take up the last ligand from its acid", "definition": "[the starting surface] + H(Me₂amd) → [the surface with 1 Me₂amd on its Ti atom and 1 F fewer] + HF", "eV": {"r²SCAN+rVV10": 0.25, "HSE06-D3(BJ)": 0.22, "rev-vdW-DF2": 0.28, "RPBE": 1.17}, "agreement": "The 3 methods with dispersion agree on the sign, and span 0.06 eV, or 24% of r²SCAN+rVV10's value. RPBE, without dispersion, has the same sign as r²SCAN+rVV10."}, {"quantity": "energy for the atom to leave with its ligands", "definition": "[the surface with 1 Me₂amd on its Ti atom and 1 F fewer] → [the surface without its Ti atom and 4 F] + TiF₃(Me₂amd)", "eV": {"r²SCAN+rVV10": 3.65, "HSE06-D3(BJ)": 3.66, "rev-vdW-DF2": 2.94, "RPBE": 0.63}, "agreement": "The 3 methods with dispersion agree on the sign, and span 0.72 eV, or 20% of r²SCAN+rVV10's value. RPBE, without dispersion, has the same sign as r²SCAN+rVV10."}, {"quantity": "energy for the atom to leave as its plain halide", "definition": "[the starting surface] → [the surface without its Ti atom and 4 F] + TiF₄", "eV": {"r²SCAN+rVV10": 3.5, "HSE06-D3(BJ)": 3.53, "rev-vdW-DF2": 2.78, "RPBE": 1.11, "ωB97M-V": 3.47}, "agreement": "The 4 methods with dispersion agree on the sign, and span 0.75 eV, or 21% of r²SCAN+rVV10's value. RPBE, without dispersion, has the same sign as r²SCAN+rVV10."}, {"quantity": "energy of the whole removal from this site", "definition": "[the starting surface] + H(Me₂amd) → [the surface without its Ti atom and 4 F] + TiF₃(Me₂amd) + HF", "eV": {"r²SCAN+rVV10": 3.9, "HSE06-D3(BJ)": 3.88, "rev-vdW-DF2": 3.22, "RPBE": 1.8, "ωB97M-V": 3.88}, "agreement": "The 4 methods with dispersion agree on the sign, and span 0.68 eV, or 17% of r²SCAN+rVV10's value. RPBE, without dispersion, has the same sign as r²SCAN+rVV10."}], "notes": ["Around the vacancy, 1 of the surface's own O has changed site. That state's energy includes this, on which the methods can differ much."], "states": {"about": "All of these are r²SCAN+rVV10's, unless a key names another method. An atom's number is its place in the cell, and a bonded neighbour is any atom within about 1.3 times the sum of the covalent radii. A slab's gap and edges are those of the whole thin slab at its k-points, surface states and underside included, so they aren't the material's own. Those points omit Γ, so they can overstate even the slab's gap, and serve only to compare states. Where a molecule has no bound empty level, its LUMO is a state of its box. The dipole is the whole cell's, and is positive where its positive end is on top. Numbers differ from state to state. Positions are those of the reacting atom, its ligands and their bonded neighbours, or of the atoms around a vacancy, with the vacuum along +z.", "each": [{"state": "the starting surface", "formula": "Ti₄₈O₈₄F₂₄", "bonded_neighbours_Å": {"Ti144": "F156 1.75, F150 1.99, O138 1.93, O137 1.93, O131 1.97, O118 2.07"}, "bonds_that_tie_it_to_the_surface_Å": {"Ti144": [1.93, 1.93, 1.97, 1.99, 2.07]}, "bader_charges_e": {"Ti144": 2.42}, "gap_eV": {"r²SCAN+rVV10": 2.98, "HSE06-D3(BJ)": 4.13}, "band_edges_from_the_vacuum_eV": {"r²SCAN+rVV10": {"highest_filled": -9.61, "lowest_empty": -6.63}, "HSE06-D3(BJ)": {"highest_filled": -10.48, "lowest_empty": -6.35}}, "dipole_e_Å": -0.02, "positions_Å": "O118 7.54 7.32 17.61; O131 7.54 4.38 18.50; O137 9.43 5.88 19.04; O138 5.65 5.88 19.03; Ti144 7.54 6.17 19.33; F150 7.54 8.07 19.91; F156 7.54 5.75 21.02"}, {"state": "the surface with 1 Me₂amd on its Ti atom and 1 F fewer", "formula": "Ti₄₈C₄H₉N₂O₈₄F₂₃", "other_starts_relaxed_by_dft_lie_higher_by_eV": [0.0, 0.0, 0.53], "bonded_neighbours_Å": {"Ti144": "O138 1.91, O137 1.99, O131 2.09, F150 2.03, N156 2.04, N160 2.05, C158 2.49"}, "bonds_that_tie_it_to_the_surface_Å": {"Ti144": [1.91, 1.99, 2.03, 2.09]}, "ligands'_bonds_to_metal_atoms_Å": ["Me₂amd: N156–Ti144 2.04, C158–Ti144 2.49, N160–Ti144 2.05"], "rise_from_its_starting_place_Å": 0.55, "bader_charges_e": {"Ti144": 2.3, "N156": -1.29, "N160": -1.29, "sum over the ligands": -0.21}, "gap_eV": {"r²SCAN+rVV10": 1.11, "HSE06-D3(BJ)": 1.99}, "band_edges_from_the_vacuum_eV": {"r²SCAN+rVV10": {"highest_filled": -6.07, "lowest_empty": -4.96}, "HSE06-D3(BJ)": {"highest_filled": -6.65, "lowest_empty": -4.66}}, "dipole_e_Å": 1.06, "positions_Å": "O131 7.53 4.26 18.68; O137 9.36 5.82 19.28; O138 5.70 5.84 19.16; Ti144 7.47 5.97 19.88; F150 7.70 7.98 19.84; N156 7.40 4.61 21.40; C157 7.54 3.21 21.73; C158 6.77 5.46 22.21; C159 6.04 5.07 23.44; N160 6.87 6.67 21.71; C161 6.16 7.82 22.22; H162 8.45 3.05 22.32; H163 6.67 2.85 22.28; H164 7.62 2.62 20.84; H165 5.14 4.52 23.16; H166 5.74 5.95 24.00; H167 6.65 4.42 24.07; H168 5.08 7.66 22.23; H169 6.49 8.05 23.24; H170 6.38 8.69 21.61"}, {"state": "H(Me₂amd)", "formula": "C₄H₁₀N₂", "other_starts_relaxed_by_dft_lie_higher_by_eV": [0.05], "bonded_neighbours_Å": {"H1": "N2 1.00"}, "bader_charges_e": {"H1": 0.39, "N6": -1.24}}, {"state": "HF", "formula": "HF", "bonded_neighbours_Å": {"H1": "F2 0.92"}, "bader_charges_e": {"H1": 0.72, "F2": -0.72}}, {"state": "the surface without its Ti atom and 4 F", "formula": "Ti₄₇O₈₄F₂₀", "other_starts_relaxed_by_dft_lie_higher_by_eV": [0.09, 0.11, 0.27], "bonded_neighbours_Å": {"F151": "Ti123 1.98, Ti141 2.00", "O138": "Ti121 1.79, Ti140 1.85", "O118": "Ti124 1.79, Ti108 1.86", "O131": "Ti123 1.77, Ti121 1.84", "Ti123": "O131 1.77, O111 1.88, O115 1.97, O130 2.08, F151 1.98, F147 1.98", "Ti124": "O114 1.78, O118 1.79, O129 1.93, O127 1.93, O135 2.14", "Ti140": "O120 1.80, O137 1.84, O138 1.85, O134 1.94, O128 2.07", "Ti141": "F148 1.76, F151 2.00, F144 2.04, O134 1.86, O130 1.89, O117 2.06"}, "gap_eV": {"r²SCAN+rVV10": 2.94, "HSE06-D3(BJ)": 4.1}, "dipole_e_Å": 0.5, "positions_Å": "O118 18.85 7.41 17.59; Ti123 9.31 3.95 18.30; Ti124 18.87 9.12 18.12; O131 7.54 3.99 18.49; O138 16.89 5.73 19.19; Ti140 15.12 6.24 19.05; Ti141 11.41 6.06 19.31; F151 9.44 5.80 19.01"}, {"state": "TiF₃(Me₂amd)", "formula": "TiC₄H₉N₂F₃", "bonded_neighbours_Å": {"Ti1": "F2 1.76, F3 1.78, F4 1.79, N9 2.05, N5 2.09, C7 2.48"}, "bader_charges_e": {"Ti1": 2.36, "F2": -0.63, "F3": -0.65, "F4": -0.65, "N5": -1.3, "N9": -1.31}, "homo_lumo_gap_eV": {"r²SCAN+rVV10": 2.97, "HSE06-D3(BJ)": 4.13}, "positions_Å": "Ti1 10.16 9.34 9.51; F2 10.03 9.86 11.19; F3 11.52 10.12 8.68; F4 10.80 7.67 9.58; N5 8.87 10.63 8.48; C6 9.01 11.86 7.75; C7 8.18 9.59 8.03; C8 7.30 9.60 6.82; N9 8.44 8.51 8.77; C10 7.97 7.19 8.44; H11 9.30 11.70 6.70; H12 8.07 12.44 7.76; H13 9.78 12.47 8.22; H14 6.46 8.93 6.96; H15 7.87 9.26 5.95; H16 6.94 10.61 6.61; H17 8.58 6.47 8.97; H18 6.93 7.05 8.75; H19 8.05 6.97 7.37"}, {"state": "TiF₄", "formula": "TiF₄", "bonded_neighbours_Å": {"Ti1": "F4 1.75, F5 1.75, F3 1.75, F2 1.75"}, "bader_charges_e": {"Ti1": 2.42, "F5": -0.61}}]}, "run_times": ["r²SCAN+rVV10 relaxation in our DFT code, with the learned potential PET-MAD choosing the steps, 13 runs (151 to 170 atoms): 128 to 2,990 s each on 16 vCPUs (AMD EPYC, AMD EPYC 9755, Intel Xeon).", "r²SCAN+rVV10 single point in our DFT code, with a search for lower electronic states, 13 runs (151 to 170 atoms): 358 to 937 s each on 16 vCPUs (AMD EPYC, AMD EPYC 9755, Intel Xeon).", "search for low forms with the learned potential PET-MAD and D3(BJ), 5 runs (151 to 170 atoms): 2,353 to 4,584 s each on 16 vCPUs (AMD EPYC, Intel Xeon).", "search for low forms with the learned potential PET-MAD and D3(BJ) (156 atoms): 3,564 s on 32 vCPUs (AMD EPYC).", "rev-vdW-DF2 single point in our DFT code, with a search for lower electronic states, 4 runs (151 to 170 atoms): 239 to 635 s each on 16 vCPUs (AMD EPYC 9755, Intel Xeon, Intel Xeon 6975P-C).", "RPBE single point in our DFT code, with a search for lower electronic states, 4 runs (151 to 170 atoms): 280 to 950 s each on 16 vCPUs (AMD EPYC, AMD EPYC 9755, Intel Xeon Platinum 8488C).", "HSE06-D3(BJ) single point in our DFT code, with a search for lower electronic states (156 atoms): 48 s on one H200.", "ωB97M-V single point in our DFT code, with a search for lower electronic states (156 atoms): 125 s on one H200.", "HSE06-D3(BJ) single point in our DFT code, with a search for lower electronic states, 3 runs (151 to 170 atoms): 55 to 56 s each on one H100.", "search for a molecule's low forms with the learned potential OrbMol-v2, 4 runs (2 to 19 atoms): 13 to 80 s each on 8 vCPUs (AMD EPYC, Intel Xeon).", "r²SCAN+rVV10 relaxation of a molecule in our DFT code, with the learned potential OrbMol-v2 choosing the steps, 5 runs (2 to 19 atoms): 12 to 256 s each on 16 vCPUs (AMD EPYC, Intel Xeon).", "r²SCAN+rVV10 single point of a molecule in our DFT code, with a search for lower electronic states, 4 runs (2 to 16 atoms): 32 to 60 s each on 8 vCPUs (AMD EPYC).", "rev-vdW-DF2 single point of a molecule in our DFT code, with a search for lower electronic states, 3 runs (2 to 16 atoms): 18 to 47 s each on 8 vCPUs (AMD EPYC).", "RPBE single point of a molecule in our DFT code, with a search for lower electronic states, 3 runs (2 to 16 atoms): 9 to 29 s each on 8 vCPUs (AMD EPYC).", "HSE06-D3(BJ) single point of a molecule in our DFT code, with a search for lower electronic states, 2 runs (16 to 19 atoms): 27 to 73 s each on 16 vCPUs (AMD EPYC, Intel Xeon 6975P-C).", "ωB97M-V single point of a molecule in our DFT code, with a search for lower electronic states, 2 runs (16 to 19 atoms): 129 to 295 s each on 16 vCPUs (AMD EPYC, Intel Xeon 6975P-C).", "HSE06-D3(BJ) single point of a molecule in our DFT code, with a search for lower electronic states (2 atoms): 19 s on 8 vCPUs (AMD EPYC).", "ωB97M-V single point of a molecule in our DFT code, with a search for lower electronic states (2 atoms): 66 s on 8 vCPUs (AMD EPYC).", "ωB97M-V single point in our DFT code, with a search for lower electronic states, 2 runs (151 atoms): 136 to 137 s each on one H100.", "r²SCAN+rVV10 single point of a molecule in our DFT code, with a search for lower electronic states (19 atoms): 87 s on 16 vCPUs (Intel Xeon 6975P-C).", "rev-vdW-DF2 single point of a molecule in our DFT code, with a search for lower electronic states (19 atoms): 39 s on 16 vCPUs (Intel Xeon 6975P-C).", "RPBE single point of a molecule in our DFT code, with a search for lower electronic states (19 atoms): 23 s on 16 vCPUs (Intel Xeon 6975P-C).", "HSE06-D3(BJ) single point of a molecule in our DFT code, with a search for lower electronic states (5 atoms): 11 s on one H200.", "ωB97M-V single point of a molecule in our DFT code, with a search for lower electronic states (5 atoms): 10 s on one H200."]}